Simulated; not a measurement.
{"formula": "LaN", "space_group": "Fm-3m", "property": "Raman spectrum", "method": {"name": "harmonic modes at Γ, from force constants by perturbation theory in r²SCAN", "program": "The DFT code, with our own scripts for the modes and their symmetries", "known_error": "In our tests on 40 insulators, half of 110 measured Raman lines were met within 1.4%, and nine in ten within 7%; none of those crystals had an imaginary mode at Γ."}, "notes": ["In our runs in r²SCAN the transverse optical mode of such rare-earth nitrides was soft, and imaginary in LaN, NdN and SmN, whose measured structures are cubic. Other calculations also find cubic LaN unstable at 0 K, but stable at 500 K (Chen et al., arXiv:2104.12879). So the real mode may be much stiffer at room temperature, and any value that rests on it is doubtful.", "The remaining notes are on the crystal's structure and ground state.", "A real form can lie above another if it is made at high pressure or temperature. DFT can also misrank two forms, as r²SCAN puts rutile above anatase, and hcp Co above bcc."], "caution": "Some of these results are doubtful; see the notes after them.", "values": {"lines_allowed_by_symmetry": 0, "strongest_line_cm-1": null, "strongest_line_percent_of_area": null, "strongest_line_efficiency_1e-9_per_cm_per_sr": null, "total_efficiency_1e-9_per_cm_per_sr": null, "lines": [], "optical_modes_by_where_symmetry_allows_them": {"infrared": "T1u"}}, "structure": {"cell": {"a": 5.305}, "sites": [["La", "4a", 0, 0, 0], ["N", "4b", 0.5, 0.5, 0.5]], "relaxed_in": "r²SCAN", "starting_structure": "a measured one from the Crystallography Open Database"}, "ground_state": {"method": "r²SCAN", "program": "dft", "energy_above_hull_meV_per_atom": 12, "magnetic_order": "none"}, "notes_on_the_results": {"notes": ["There is no first-order Raman line. Weaker scattering by pairs of phonons isn't calculated.", "No strongest line or area counts as a value, since the structure is unstable as calculated.", "An imaginary frequency means that in r²SCAN the crystal would distort along that vibration. Moving the atoms along the vibration at 203i cm⁻¹ would lower the space group to I4mm, R3m or Imm2, or further, depending on how its components are combined.", "An imaginary mode, T1u at 203i cm⁻¹, isn't Raman-active, and so isn't among the lines.", "Its harmonic spectrum, by frozen waves, has a mode of 196i cm⁻¹ at Γ, so the crystal may distort at 0 K, and all of this is for the undistorted structure.", "The remaining notes are on the crystal's structure and ground state.", "The crystal lies 12 meV per atom above another structure of this formula, one from our own calculations in space group I4mm.", "In r²SCAN, a gap as narrow as this crystal's is often half the real one, or less."]}, "run_times": {"this_property": ["r²SCAN DFPT Γ-point phonons with their ground state (2 atoms, 1,024 k-points): 9 s on 4 vCPUs (AMD EPYC)."]}}